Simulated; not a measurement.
{"formula": "C14H16O2", "space_group": "P-1", "property": "relaxed structure and formation energy", "method": {"name": "r²SCAN+rVV10", "program": "dft", "known_error": "On molecular and organic crystals with hydrogen in our tests, none with a Hubbard U, it put 14 formation energies 0.1 eV per atom below their measured enthalpies, and made volumes 5% too small, on average. Its competing phases and elements may have used any of our builds. Put on one zero, their energies agreed within 0.13 meV per atom in nine of ten, but about one magnetic run in fifty ended in another state."}, "notes": ["The hull is built from a list of measured and predicted phases of these elements, in the same method. Most of those were relaxed by a learned potential and then loosely by DFT, which in a few left the potential's cell as it was.", "The formation energy leaves out zero-point energy, which matters with so much hydrogen.", "The cohesive energy is relative to free atoms, and not to free molecules.", "An organic compound can lie far above the hull and still keep, since its bonds change only over high barriers.", "The groups are judged by their atoms' distances, and leave out bonds to metals.", "A label such as C1 counts that element's sites, in the structure's order.", "The formation energy is relative to graphite, H₂ molecules and O₂ molecules.", "Our list of phases has no other structure of this formula, so none was compared.", "In a crystal of molecules, the gap in r²SCAN+rVV10 was typically 35 to 45% narrower than by G₀W₀ in our tests."], "values": {"formation_energy_eV_per_atom": -0.156, "energy_above_hull_meV_per_atom": 165, "cohesive_energy_eV_per_atom": 4.87, "band_gap_eV": 4.72, "gap_is_direct": true, "least_direct_gap_eV": 4.72, "density_g_per_cm3": 1.42, "volume_Å3_per_atom": 7.91, "magnetic_order": "none", "covalent_groups_of_non_metals_per_formula_unit": {"C14H16O2": 1}, "dimensions_of_bonding": 0, "is_polar": false, "nearest_neighbours_Å": {"C–H": 1.08, "C–O": 1.22, "C–C": 1.34}, "neighbours": {"C1, C4, C5, C6, C7 and C12": "1 H at 1.08 to 1.10 Å and 3 C at 1.49 to 1.56 Å", "C2 and C13": "2 H at 1.08 to 1.10 Å (107 to 115° apart) and 2 C at 1.49 to 1.54 Å (C–C–C 62 to 106°)", "C3": "2 H at 1.09 Å (109° apart), 1 O at 1.45 Å and 1 C at 1.52 Å (O–C–C 109°)", "C8": "3 C (1 at 1.34, 1 at 1.49 and 1 at 1.51 Å)", "C9": "1 H at 1.09 Å and 2 C at 1.34 and 1.50 Å (C–C–C 114°)", "C10": "2 O at 1.22 and 1.35 Å and 1 C at 1.48 Å", "C11": "4 C at 1.48 to 1.53 Å", "C14": "3 H (1 at 1.09 and 2 at 1.10 Å) and 1 C at 1.49 Å", "H1, H2, H3, H4, H5, H6, H7, H8, H9, H10, H11, H12, H13, H14, H15 and H16": "1 C at 1.08 to 1.10 Å", "O1": "2 C at 1.35 and 1.45 Å (116° apart)", "O2": "1 C at 1.22 Å"}, "lowest_mixture_of_other_formulas": [{"formula": "CH4", "space_group": "I-43m", "share_of_atoms": 0.469, "formation_energy_eV_per_atom": -0.258, "structure_is_from": "the Materials Project"}, {"formula": "C", "share_of_atoms": 0.344}, {"formula": "H2O", "space_group": "R-3", "share_of_atoms": 0.188, "formation_energy_eV_per_atom": -1.067, "structure_is_from": "the Materials Project"}], "energy_above_that_mixture_meV_per_atom": 165}, "structure": {"cell": {"a": 6.556, "b": 7.513, "c": 11.771, "alpha": 95.19, "beta": 98.52, "gamma": 116.26}, "sites": [["C", "2i", 0.0104, 0.1873, 0.3793], ["C", "2i", 0.023, 0.9841, 0.7159], ["C", "2i", 0.0345, 0.1834, 0.1042], ["C", "2i", 0.0443, 0.5153, 0.6628], ["C", "2i", 0.1189, 0.4804, 0.7836], ["C", "2i", 0.1382, 0.9524, 0.8302], ["C", "2i", 0.1768, 0.7463, 0.6645], ["C", "2i", 0.2093, 0.536, 0.3694], ["C", "2i", 0.2356, 0.3758, 0.3928], ["C", "2i", 0.2296, 0.7073, 0.9839], ["C", "2i", 0.2661, 0.6854, 0.8636], ["C", "2i", 0.2841, 0.8509, 0.7942], ["C", "2i", 0.3731, 0.5552, 0.8282], ["C", "2i", 0.3955, 0.7419, 0.369], ["H", "2i", -0.0079, 0.1334, 0.4628], ["H", "2i", -0.002, 0.3573, 0.8187], ["H", "2i", 0.0856, 0.4298, 0.5973], ["H", "2i", 0.1401, 0.1183, 0.0744], ["H", "2i", 0.1411, 0.0135, 0.2784], ["H", "2i", 0.1391, 0.1304, 0.6968], ["H", "2i", 0.1487, 0.3331, 0.1555], ["H", "2i", 0.2495, 0.0969, 0.8884], ["H", "2i", 0.3096, 0.7845, 0.6121], ["H", "2i", 0.3627, 0.8577, 0.4142], ["H", "2i", 0.4029, 0.3776, 0.4175], ["H", "2i", 0.3997, 0.7677, 0.2791], ["H", "2i", 0.4269, 0.4843, 0.8942], ["H", "2i", 0.4658, 0.9641, 0.8056], ["H", "2i", 0.4864, 0.6061, 0.7669], ["H", "2i", 0.433, 0.2373, 0.5897], ["O", "2i", 0.0906, 0.7921, 1.0008], ["O", "2i", 0.3128, 0.6569, 0.0664]], "relaxed_in": "r²SCAN+rVV10", "before_relaxation": {"source": "a measured one from the Crystallography Open Database", "space_group": "P-1", "cell": {"a": 6.79, "b": 7.614, "c": 12.02, "alpha": 93.73, "beta": 99.86, "gamma": 115.41}, "sites": [["C", "2i", 0.0133, 0.1941, 0.3791], ["C", "2i", 0.021, 0.9759, 0.7101], ["C", "2i", 0.025, 0.1794, 0.109], ["C", "2i", 0.0454, 0.5171, 0.6675], ["C", "2i", 0.122, 0.4856, 0.7865], ["C", "2i", 0.1357, 0.9469, 0.8234], ["C", "2i", 0.1684, 0.7421, 0.6653], ["C", "2i", 0.1986, 0.5327, 0.3647], ["C", "2i", 0.2261, 0.377, 0.39], ["C", "2i", 0.2308, 0.7102, 0.9801], ["C", "2i", 0.2618, 0.6857, 0.8624], ["C", "2i", 0.275, 0.8461, 0.7911], ["C", "2i", 0.3671, 0.5574, 0.8314], ["C", "2i", 0.3754, 0.7341, 0.3645], ["H", "2i", 0.0008, 0.1492, 0.4496], ["H", "2i", 0.0225, 0.3764, 0.8154], ["H", "2i", 0.087, 0.4536, 0.6127], ["H", "2i", 0.1105, 0.1213, 0.085], ["H", "2i", 0.1145, 0.0181, 0.2815], ["H", "2i", 0.1151, 0.0941, 0.6907], ["H", "2i", 0.1308, 0.308, 0.1529], ["H", "2i", 0.2266, 0.0706, 0.8698], ["H", "2i", 0.2876, 0.7785, 0.622], ["H", "2i", 0.3601, 0.8357, 0.406], ["H", "2i", 0.3655, 0.3739, 0.4076], ["H", "2i", 0.3761, 0.7731, 0.2909], ["H", "2i", 0.4168, 0.4925, 0.8912], ["H", "2i", 0.4217, 0.942, 0.7948], ["H", "2i", 0.4646, 0.6111, 0.7737], ["H", "2i", 0.4735, 0.2448, 0.598], ["O", "2i", 0.098, 0.7948, 0.9948], ["O", "2i", 0.3138, 0.6627, 0.0617]]}}, "measured": ["Measured at an unlisted temperature: a = 6.790 Å, b = 7.614 Å, c = 12.020 Å, α = 93.73°, β = 99.86° and γ = 115.41° (Chow et al., Journal of the Chemical Society, Perkin Transactions 1, 1999; COD 7213039). The relaxed volume is 7.3% smaller. In the measured cell, the relaxed fractional coordinates put every atom but H within 0.13 Å of its measured place, and every H within 0.28 Å. A measured place of H is often rough, above all where it was found with X-rays, which hardly see H and put it too near the atom that it is bonded to."], "notes_on_the_results": {"notes": ["DFT reaches this structure both by itself and after a learned potential has taken the relaxation's first steps. No distortion of lower symmetry was looked for, except any that an order of spins or orbitals brings, so the crystal may be unstable against one.", "Its volume ends 7% smaller than in the measured structure from which it began. The calculation leaves out thermal and zero-point expansion.", "The strongest bonds, judged by their lengths, form separate C₁₄H₁₆O₂ groups, and the shortest contact between those is H–H at 2.21 Å. Between atoms other than H it is O–O at 3.16 Å.", "No moments survive from a start with parallel spins.", "The band gap is direct, at the zone-boundary point k = (0.5, −0.5, 0). Here k is in the reciprocal axes of the conventional cell."]}, "run_times": {"relaxation_and_ground_state": ["The learned potential PET-MAD, first guess at the structure, which DFT may not use (64 atoms): 56 s on 4 vCPUs (AMD EPYC).", "r²SCAN+rVV10 single point, 2 runs (64 atoms, 18 k-points, spin-polarised): 13 to 14 s each on 16 vCPUs (Intel Xeon).", "r²SCAN+rVV10 relaxation, 4 runs (64 atoms): from 19 s (12 k-points, 10 steps) to 32 s (90 k-points, 2 steps) on 16 vCPUs (Intel Xeon), summing to 99 s.", "r²SCAN+rVV10 single point with band energies, 2 runs (64 atoms, 24 k-points): 23 s (bands at 24 k-points) and 30 s (bands at 87 k-points) on 16 vCPUs (Intel Xeon).", "Together these used 51 vCPU-minutes."]}}